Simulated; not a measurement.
{"film": "amorphous In–Ga–Zn oxide (In:Ga:Zn = 2:3:1)", "defect": "one H in an oxygen vacancy", "method": "Plane-wave PAW DFT in VASP 6.6.1, with the potentials In_d, Ga_d_GW, Zn, O and H, at 450 eV, in a periodic amorphous cell of about 72 metal atoms, made self-consistent at the one k-point (¼, ¼, ¼). Each run begins with a rough one in PBEsol, which in a charged cell gives a BRMIX warning, as it starts from neutral atoms. Every run is a single point at a structure that r²SCAN relaxed in our DFT code, in a cell that a learned potential had quenched. A defect's structure is a minimum from a search about one site. It needn't be the lowest there, nor its charge the stable one. The cell has one defect for about 100 O, and a uniform background cancels any charge. Its O are matched to the perfect film's by the least movement, which also names any vacant site, and a distance from the defect is from the nearest of that site and its H. r²SCAN and LAK are meta-GGAs, and HSE06 is a screened hybrid. A shift is a core electron's binding energy, as XPS sees it, less its element's mean in the perfect cell. An initial-state shift has no hole, and is that of the depth of r²SCAN's 1s level, for the metals too. A shift with the hole comes from the cost in total energy of taking an electron from one atom's O 1s, In 3d, Ga 2p or Zn 2p shell and out of the cell, while the valence electrons relax, without spin, and the atoms and the other core electrons are held. That cost less the 1s level's depth is set against its mean over eight O, or two atoms of that metal, drawn at random from the perfect cell, and the difference is added to the initial-state shift. A defect's cell is aligned with the perfect one on the levels of the half of the atoms that lie furthest from the defect. The atoms described are any hydroxyl's O, the nearest metal to any H on metal and, where electrons are trapped, the nearby metal or pair of metals whose spheres gain most s electrons in r²SCAN. Beside an H, those must also match the metals that hold the electrons in our DFT code. If that leaves no O or no metal, the most changed one is added, which is that within 4 Å whose 1s level the defect moves most, up or down. In, Ga and Zn count as bonded to O within 2.65, 2.35 and 2.5 Å, and to H within 2.45, 2.2 and 2.25, and H to O within 1.3.", "film's_making": "The film is modelled by 8 cubic, periodic and stoichiometric cells of 174 atoms, with no surface and no hydrogen of their own. A learned potential cooled each from a melt, at 10 K/ps from 1,900 to 700 K, at no pressure. r²SCAN relaxed the cells to zero pressure, though a cube keeps a shear stress of about 1 GPa, and aged them: it put a vacancy (neutral, and +2) or a proton at each O, or a hydride beside each metal atom, relaxed, undid that and relaxed again, and kept any form that was over 0.04 eV lower with no O–O or metal–metal bond. A wider search can still find lower ones. A sputtered or ALD film isn't made so, and its structure may differ.", "known_errors": "An initial-state shift can have the wrong sign beside a defect: in our first 450 or so defects, r²SCAN's hole added 0.4 to 1.0 eV at a hydroxyl, and took 0.3 to 1.0 eV from a metal with trapped electrons, 0.2 ± 0.1 from a hydride's metal and 0.1 ± 0.2 from an O beside a vacancy. Beside a charged defect that was alone, with no free carriers, the shifts would be roughly 0.2 eV higher for each positive charge and lower for each negative one, which can be 100% of them, and that isn't added. The few drawn atoms leave the zero of the shifts with a hole unsure by about 0.04 eV, or 8% of a shift of 0.5 eV. In five defects' cells, a cutoff of 600 eV or four k-points moved r²SCAN's shifts by at most 0.01 eV, or 2% of their mean size. Between gases, such shifts were within about 5% of those of PySCF with all electrons, though each metal had only two or three gases. No larger cell was tried, and no second code has repeated a film.", "lab_check": "Against hydroxyls' measured O 1s shifts in eight crystalline hydroxides and oxyhydroxides, r²SCAN's were 14% (0.16 eV) off on average, mostly too small, which passes our bar of 25%. LAK's and HSE06's were 12% off. In amorphous InGaZnO₄, ZnGa₂O₄ and ZnAl₂O₄, seven separations of O 1s from a metal's line, less the same in that metal's own oxide, were 92% (0.23 eV) off in r²SCAN, which misses that bar, though the sources themselves scatter by 0.1 to 0.3 eV. The shifts of metal–metal bonds in GaSe and InSe had the right sign and were 33% too small, but are too few for a test. No shift at a vacancy or a hydride was checked.", "series": "XPS shifts: single H atoms in oxygen vacancies in amorphous In–Ga–Zn oxide (In:Ga:Zn = 2:3:1)", "cell": {"name": "cell 3, site 101", "atoms_with_no_defect": "In24 Ga36 Zn12 O102", "side_Å": 12.95, "film's_density_g/cm³": 5.81}, "charge": "+1", "hydrogen_is": "H on metal", "metals_about_the_vacant_site_in_the_perfect_film": "Ga2Zn", "atoms_within_4_Å_of_the_defect_or_described_below,_by_their_numbers_in_this_cell,_xyz_in_Å": "the vacant site: -0.60 0.00 0.23; H 173: 0.00 0.00 0.00; Ga 52: 1.22 -0.42 -0.92; Ga 32: -0.74 0.11 1.96; O 107: -2.32 0.09 0.87; Zn 66: -2.10 -1.16 -0.80; O 80: 0.08 -1.56 2.07; O 163: 2.36 -1.25 0.31; O 78: -1.35 -0.30 -2.40; O 81: 1.69 1.13 -1.86; O 90: 0.10 1.67 2.36; Zn 68: -2.10 2.38 -0.22; O 142: -0.31 2.81 -0.61; O 119: -0.91 -2.79 -0.53; O 159: 1.15 -1.67 -2.32; Ga 25: -0.83 -3.03 1.30; Ga 28: 1.95 -1.62 2.08; O 104: -1.81 -0.11 3.56; Ga 56: -3.36 -0.04 2.45; O 140: -3.26 1.59 -1.52; Ga 45: -0.15 -1.10 -3.55; O 73: -2.67 -2.94 1.34; Ga 48: 2.81 2.36 -1.03; In 13: 0.45 3.63 1.13; In 15: 0.33 2.76 -2.72; Ga 40: -2.46 1.02 -3.10", "about_this_form": ["The film doesn't go back once this defect is undone, so its changes include a lasting rearrangement."], "atoms": [{"line": "O 1s of atom 107", "is": "the most changed O within 4 Å", "neighbours_(and_how_many_O_each_metal_has)": "Ga at 1.89 Å (4 O), Ga at 1.92 Å (4 O), Zn at 2.10 Å (4 O)", "from_the_defect_Å": 1.84, "in_the_perfect_film": "Ga at 1.84 Å (4 O), Ga at 2.05 Å (5 O), Zn at 2.14 Å (5 O), Zn at 2.34 Å (4 O)", "moved_from_there_Å": 1.25, "initial-state_shift_in_r²SCAN_eV": 1.02, "of_which_the_change_from_the_perfect_film_eV": 0.75, "shift_with_the_hole_eV": {"r²SCAN": 0.85, "LAK": 0.88, "HSE06": 0.89}}, {"line": "Ga 2p of atom 52", "is": "the nearest metal to an H on metal", "neighbours": "O at 1.87, 1.87 and 1.88 Å; H at 1.58 Å; nearest metal Ga at 3.04 Å", "from_the_defect_Å": 1.58, "in_the_perfect_film": "O at 1.87, 1.87, 1.88 and 1.89 Å; nearest metal Ga at 3.06 Å", "moved_from_there_Å": 0.32, "initial-state_shift_in_r²SCAN_eV": 0.34, "of_which_the_change_from_the_perfect_film_eV": 0.11, "shift_with_the_hole_eV": {"r²SCAN": 0.2, "LAK": 0.21, "HSE06": 0.2}}], "other_atoms_within_4_Å": {"columns": "the atom (and its neighbours), its distance from the defect in Å, its initial-state shift in r²SCAN, and the change in that from the perfect film, in eV", "rows": ["Ga 32 (4 O and 1 H, was 4 O) 1.75 0.62 0.58", "Zn 66 (4 O, was 5 O) 2.15 0.48 0.43", "O 80 (Ga3) 2.50 1.05 0.31", "O 163 (InGa2) 2.69 0.30 -0.09", "O 78 (Ga2Zn) 2.74 0.15 0.29", "O 81 (InGa2) 2.76 0.34 0.14", "O 90 (InGa2) 2.80 0.43 0.37", "Zn 68 (3 O, was 4 O) 2.85 0.13 0.23", "O 142 (In2Zn) 2.89 -0.37 0.20", "O 119 (InGaZn2) 2.90 0.17 0.17", "O 159 (In2Ga2, was InGa2) 3.08 0.36 0.29", "Ga 25 (4 O) 3.22 0.45 0.19", "Ga 28 (4 O) 3.28 0.49 -0.04", "O 104 (InGa2Zn, was InGa2) 3.55 0.36 0.36", "Ga 56 (4 O) 3.55 0.63 0.56", "O 140 (Ga2Zn) 3.56 0.56 0.73", "Ga 45 (4 O) 3.72 0.14 0.18", "O 73 (Ga2Zn) 3.76 0.04 0.18", "Ga 48 (4 O) 3.81 0.05 0.12", "In 13 (5 O, was 4 O) 3.83 0.10 -0.26", "In 15 (6 O) 3.89 -0.15 0.01", "Ga 40 (4 O) 3.95 -0.32 0.26"]}, "initial-state_shifts_in_r²SCAN_of_the_cell's_101_O": {"mean_change_from_the_perfect_film_of_the_12_within_4_Å_eV": 0.31, "greatest_eV": {"here": 1.09, "at_the_same_sites_in_the_perfect_film": 0.82}, "number_over_+0.8_eV": {"here": 4, "at_the_same_sites_in_the_perfect_film": 3}}, "rough_addition_to_the_shifts_beside_the_defect_if_it_were_alone,_with_no_background_or_free_carriers,_as_a_point_charge_in_the_film's_calculated_static_permittivity_eV": 0.2, "mean_seconds_for_one_hole_on_16_vCPUs,_with_the_last_two_starting_from_r²SCAN's_orbitals": {"the start in PBEsol": 225, "r²SCAN": 305, "LAK": 386, "HSE06": 2144}, "run_times": ["r²SCAN ground state, with core levels and field gradients, in VASP, 2 runs (174 atoms): 784 to 840 s each on 16 vCPUs (AMD EPYC).", "single points with a core hole in r²SCAN, then LAK, then HSE06, in VASP, 2 runs (174 atoms): 2,935 to 3,188 s each on 16 vCPUs (AMD EPYC, Intel Xeon).", "LAK ground state, with core levels and field gradients, in VASP (174 atoms): 682 s on 16 vCPUs (AMD EPYC).", "HSE06 ground state, with core levels and field gradients, in VASP (174 atoms): 2,801 s on 16 vCPUs (Intel Xeon)."]}